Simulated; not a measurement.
{"formula": "K4CeBi3S8", "space_group": "R-3m", "property": "effective masses", "method": {"name": "r²SCAN+rVV10 without spin–orbit coupling or phonons, as the bare bands' conductivity masses, averaged over each edge's carriers at 300 K", "program": "The DFT code and BoltzTraP2 26.3.1"}, "notes": ["A carrier's mass is the harmonic mean over directions.", "The distance to the next band is the least at one k-point, among the states within 0.1 eV of the edge.", "A density-of-states mass is that of one band with both spins which would hold as many carriers.", "Spin–orbit coupling on its heavy atoms can change the masses markedly.", "The moments are held in their order, which a real crystal may have lost at 300 K. Another order, even of nearly the same energy, can halve or double a heavy mass.", "Values are capped at 50 mₑ. A heavier mass is only rough, and the interpolation's noise can make it far too light.", "The calculated cell is nearly 4 copies of a smaller one. That folds the bands, so the next band can be the same one, brought from another wavevector.", "The remaining notes are on the crystal's structure and ground state.", "r²SCAN leaves the 4f electron of trivalent Ce at the Fermi level, which can make an insulator a metal. A partly filled 4f shell has several states in r²SCAN, and a calculation can end in one that is up to 0.1 eV per atom above the lowest.", "The ground state leaves out spin–orbit coupling, which may narrow or close its gap.", "Beside the open 4f shell of trivalent Ce, Eu or Yb, the gap in r²SCAN+rVV10 usually opens at the 4f levels, and was 4 to 8 times too narrow in our tests on five oxides.", "r²SCAN+rVV10 can choose the wrong magnetic order, or give one to a crystal that really has none."], "caution": "Some of these results are doubtful; see the notes after them.", "values": {"electron_mass_mₑ": 0.39, "electron_masses_by_direction_mₑ": {"in the ab plane": 0.27, "along c": 2.6}, "electron_density_of_states_mass_mₑ": 0.37, "effective_density_of_conduction_states_at_300_K_per_cm3": 5.5e+18, "distance_to_the_next_conduction_band_of_its_spin_eV": 0.56, "distance_to_the_conduction_bottom_of_the_other_spin_eV": 0.05, "hole_mass_mₑ": "over 50", "hole_masses_by_direction_mₑ": {"in the ab plane": "over 50", "along c": "over 50"}, "hole_density_of_states_mass_mₑ": 18, "effective_density_of_valence_states_at_300_K_per_cm3": 1.8e+21, "distance_to_the_next_valence_band_of_its_spin_eV": 1.77, "distance_to_the_valence_top_of_the_other_spin_eV": 1.77}, "structure": {"cell": {"a": 8.274, "c": 21.923}, "sites": [["K", "3a", 0, 0, 0], ["K", "9e", 0.5, 0, 0], ["Ce", "3b", 0, 0, 0.5], ["Bi", "9d", 0.5, 0, 0.5], ["S", "6c", 0, 0, 0.2381], ["S", "18h", 0.1673, 0.8327, 0.571]], "relaxed_in": "r²SCAN+rVV10", "starting_structure": "a calculated one from the Alexandria database"}, "ground_state": {"method": "r²SCAN+rVV10", "program": "dft", "energy_above_hull_meV_per_atom": 1, "magnetic_order": "ferromagnetic", "kind_of_order_is_decided_in_this_method": false}, "notes_on_the_results": {"notes": ["Holes: 88 mₑ in the ab plane and 8700 along c, with a harmonic mean of 130. Their density-of-states mass, that of one band with both spins which would hold as many carriers as all their valleys do, is 17.6 mₑ. At the edge's own wavevector, the next band of its spin lies 1.77 eV lower. Among the states within 0.1 eV of the edge, that vertical distance is no smaller. The other spin's edge lies about 1.77 eV lower.", "The gap of these bands, 0.38 eV, is well under HSE06's, 2.41, so a light band's mass is probably too light.", "The conduction band may be cerium's 4f, which r²SCAN misplaces.", "The remaining notes are on the crystal's structure and ground state.", "The magnetic order is undecided, since the lowest states are too close to rank with confidence.", "The magnetic order is in doubt, since the runs that ranked the orders may have filled the orbitals differently.", "An earlier run with moments ended about 20 meV per atom below the ground state that is given, in a state of the electrons that the final runs didn't find again. So the crystal's energy is probably too high by about that, and the differences between its magnetic orders are in doubt."], "on_the_method": {"known_error": "We have no test on magnets or on bands as narrow as its holes', whose masses depend strongly on the functional, and whose real carriers often hop as small polarons."}}, "run_times": {"this_property": ["r²SCAN+rVV10 single point with band energies, 6 runs (16 atoms, 108 k-points, spin-polarised): from 45 s (bands at 19 k-points) to 2.4 min (bands at 320 k-points) on 16 vCPUs (Intel Xeon), summing to 8.5 min.", "BoltzTraP2, band interpolation and Boltzmann transport (16 atoms, 3 bands, 242 irreducible k-points): 6 s on 4 vCPUs (AMD EPYC).", "Together these used 2.3 vCPU-hours."]}}